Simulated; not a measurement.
{"formula": "Ho5Au2Sb", "space_group": "I4/mcm", "property": "Bader charges", "method": {"name": "r²SCAN, with Bader's analysis of the density", "program": "our DFT code", "known_error": "In our tests on ten compounds of lanthanides with 4f in the core, our DFT code's charge on the lanthanide was 0.03 to 0.08 e higher than VASP's, and no other element's differed by more."}, "notes": ["Sites are numbered by element in the order of the structure's list, and are given only where an element's atoms differ by 0.05 e or more.", "A Bader charge is not an oxidation state: in a salt it's usually smaller, and in an alloy it also counts how the atoms share the space.", "Our own script averages the atoms' charges, and gives any maximum of the density on a bond between two like atoms of a non-metal or metalloid to those atoms.", "Electrons between the atoms, as in an electride, count as an atom's unless the density has a maximum there.", "The values leave out spin–orbit coupling.", "The remaining notes are on the crystal's structure and ground state.", "Ho is calculated as trivalent, with its 4f electrons held in the core, so their moment and levels are left out. Its PAW file is pslibrary's, regenerated with an added f projector that was set by agreement with VASP.", "The ground state's values with spin–orbit coupling are our DFT code's without it, plus the changes that VASP finds in r²SCAN, since our DFT code can't add it with our PAW files that hold 4f electrons in the core."], "values": {"mean_charges_e": {"Ho": 1.35, "Au": -2.28, "Sb": -2.06}, "charges_of_unlike_sites_e": {"Ho1": 1.5, "Ho2": 1.31}, "mean_basin_volumes_Å3": {"Ho": 19.6, "Au": 33.0, "Sb": 40.9}, "electrons_outside_the_atoms_per_formula_unit": null}, "structure": {"cell": {"a": 8.001, "c": 12.876}, "sites": [["Ho", "4c", 0, 0, 0], ["Ho", "16l", 0.1553, 0.6553, 0.142], ["Au", "8h", 0.3627, 0.8627, 0], ["Sb", "4a", 0, 0, 0.25]], "relaxed_in": "r²SCAN", "starting_structure": "a calculated one from the Materials Project"}, "ground_state": {"method": "r²SCAN", "program": "our DFT code", "energy_above_hull_meV_per_atom": 10, "magnetic_order_without_4f_moments": "none"}, "notes_on_the_results": {"notes": ["The density has maxima away from the nuclei, whose electrons belong to no atom.", "Some maxima of the density away from the nuclei are so faint that a small change of the density could remove them, so we give no value for the electrons outside the atoms. Summed over a formula unit's atoms, the charges equal the number of those electrons, so the mean charges share that doubt.", "The remaining notes are on the crystal's structure and ground state.", "In r²SCAN the crystal came out without moments, but a metal with much Ho can have a lower state with weak 5d moments, as the element has. Its formation energy, and any height above the hull, would then be slightly too high."]}, "run_times": {"this_property": ["Our DFT code, r²SCAN single point with Bader charges (16 atoms, 6×6×6 k-mesh): 73 s on 4 vCPUs (AMD EPYC)."]}}